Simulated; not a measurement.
{"formula": "Ba4Mn3HfO12", "space_group": "R-3m", "property": "altermagnetism and spin splitting", "method": {"name": "r²SCAN+U (U = 1.7 eV on Mn)", "program": "dft", "known_error": "Its classing of a given order agreed with a second analysis for all 137 antiferromagnets in our tests, so it is as sure as the calculated order and structure."}, "notes": ["These values belong to the calculated collinear order, which may well not be the real one, and another order would have others.", "In the calculated order, spins are opposed in all of the Mn1–Mn2 pairs at 2.50 Å. An element's sites are numbered as they come in the structure. The real crystal's pattern can be another.", "The values leave out spin–orbit coupling.", "The remaining notes are on the crystal's structure and ground state.", "In our tests on oxides, the gap in r²SCAN with a U missed measured ones by 0.5 eV on average, and was about as often too wide as too narrow.", "r²SCAN+U can choose the wrong magnetic order, or give one to a crystal that really has none."], "values": {"is_altermagnet": false, "largest_spin_moment_within_a_sphere_μB": 2.57}, "structure": {"cell": {"a": 5.732, "c": 28.128}, "sites": [["Ba", "6c", 0, 0, 0.2145], ["Ba", "6c", 0, 0, 0.3708], ["Mn", "3a", 0, 0, 0], ["Mn", "6c", 0, 0, 0.0889], ["Hf", "3b", 0, 0, 0.5], ["O", "18h", 0.1466, 0.8534, 0.9568], ["O", "18h", 0.1614, 0.8386, 0.1247]], "relaxed_in": "r²SCAN+U (U = 1.7 eV on Mn)", "starting_structure": "a guess, made by putting other elements into another crystal's structure, and relaxing or resizing it with learned potentials"}, "ground_state": {"method": "r²SCAN+U", "program": "dft", "energy_above_hull_meV_per_atom": 0, "magnetic_order": "antiferromagnetic"}, "notes_on_the_results": {"notes": ["It isn't an altermagnet, since a translation takes one spin's atoms to the other's, which makes the two spins' bands the same at every k-point. None of the orders that were searched is one."]}}